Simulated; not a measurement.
{"formula": "Mg2Ti3VS8", "space_group": "Cm", "property": "plasma frequency and Fermi velocity", "method": {"name": "r²SCAN", "program": "The DFT code and BoltzTraP2 26.3.1", "known_error": "In our tests on 28 metals, its plasma frequencies missed the measured ones by 13% in the median and were mostly too high, most of all in the magnets Fe and FeSn, at 1.7 and 2.6 times the measured."}, "notes": ["BoltzTraP2 interpolated the bands from 544 irreducible k-points. The sums over the Fermi surface are at 300 K, without spin–orbit coupling. The plasma frequency is Drude's, unscreened. All electrons are taken to have one mean free path λ, which isn't calculated. Correlations that make electrons heavier are left out.", "These are the figures of the magnetic order that is given, and can change much with that order.", "The remaining notes are on the crystal's structure and ground state.", "Without a U, r²SCAN can turn an insulating sulfide or selenide with moments into a metal, as r²SCAN did GaV₄S₈ in our tests, though most such metals had no gap in HSE06 either.", "r²SCAN can give a metal moments that are too large, or that the real one lacks, and can choose the wrong order."], "structure": {"cell": {"a": 12.583, "b": 7.287, "c": 7.328, "beta": 125.25}, "sites": [["Mg", "2a", 0, 0, 0], ["Mg", "2a", 0.2491, 0, 0.7451], ["Ti", "2a", 0.6102, 0, 0.3857], ["Ti", "4b", 0.3577, 0.2641, 0.36], ["V", "2a", 0.6198, 0, 0.8675], ["S", "2a", 0.3686, 0, 0.1481], ["S", "2a", 0.3763, 0, 0.5974], ["S", "2a", 0.8543, 0, 0.5979], ["S", "2a", 0.8608, 0, 0.1267], ["S", "4b", 0.1031, 0.261, 0.6096], ["S", "4b", 0.1216, 0.2791, 0.1304]], "relaxed_in": "r²SCAN", "starting_structure": "a calculated one from the Materials Project"}, "values": {"plasma_frequency_eV": 0.95, "rms_fermi_velocity_1e5_m_per_s": 1.93, "resistivity_times_mean_free_path_1e-16_ohm_m2": 110, "lowest_plasma_frequency_eV": 0.46, "highest_plasma_frequency_eV": 1.19, "resistivity_times_mean_free_path_along_best_axis_1e-16_ohm_m2": 73.1, "resistivity_times_mean_free_path_along_worst_axis_1e-16_ohm_m2": 367, "spin_polarisation_of_current_percent": 100}, "ground_state": {"method": "r²SCAN", "program": "dft", "energy_above_hull_meV_per_atom": 57, "magnetic_order": "ferromagnetic"}, "notes_on_the_results": {"notes": ["The plasma frequency is 1.19 eV at 4° from a, 1.04 along b and 0.46 at 4° from the normal to the ab plane, with a root mean square of 0.95.", "The resistivity times λ is 73.1 × 10⁻¹⁶ Ω m² at 6° from a, 92.4 along b and 367 at 6° from the normal to the ab plane, with a harmonic mean of 110.", "The mean plasma frequency is 0.95 eV for the majority spin and 0.01 eV for the minority spin, which add in squares. In these sums the two spins have 0.18 and 0.00 states per eV and atom. With one relaxation time, the current's spin polarisation is 100%, in favour of the majority spin.", "The remaining notes are on the crystal's structure and ground state.", "The crystal's relaxation began in space group R-3m with 14 atoms in the primitive cell, and didn't keep that symmetry."]}, "run_times": {"this_property": ["r²SCAN single point with band energies, 5 runs (14 atoms, 7×7×7 k-mesh, spin-polarised): from 47 s (bands at 86 k-points) to 2.0 min (bands at 544 k-points) on 16 vCPUs (Intel Xeon), summing to 6.0 min.", "BoltzTraP2, band interpolation and Boltzmann transport, 3 runs (14 atoms, 10 bands): from 3 s (86 irreducible k-points) to 4 s (544 irreducible k-points) on 4 vCPUs (AMD EPYC), summing to 10 s.", "Together these used 97 vCPU-minutes."]}}